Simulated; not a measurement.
{"formula": "Y2FeNiAl4", "space_group": "Amm2", "property": "electric field gradients and quadrupole couplings", "method": {"name": "r²SCAN", "program": "our DFT code", "known_error": "In our tests on 74 crystals, none a known magnet or with a U, 83 quadrupole couplings lay typically 10% from the measured ones, but small ones can be far off, and in four salts with nearly degenerate d orbitals Fe's Mössbauer splittings were mostly 1.6 to 3 times too large."}, "notes": ["The gradients are for atoms at rest. Vzz is the tensor's principal value of largest size. A coupling is the size of eQVzz/h, for the isotope's tabulated quadrupole moment Q (Stone, IAEA, INDC(NDS)-0833, 2021). A site's number counts its element's sites in the structure's order.", "The gradient at Ni is less sure than the known error says. In our repeats of gradients over 0.3 × 10²¹ V/m² that passed our other checks, our DFT code's and VASP's sizes differed by over a quarter at 17 of 48 sites of Ni and 12 of 44 of Ir, against 4% of all others.", "The gradients are those of the magnetic state, whose order, uneven filling of the orbitals or slight distortion can give a site a gradient or an asymmetry that the structure's symmetry forbids. Where it makes a site's atoms differ, the largest is given. An NQR line leaves out the hyperfine field of that order, which would split it.", "The remaining notes are on the crystal's structure and ground state.", "r²SCAN puts the magnetic metals Cr, Fe and Co too low in energy beside many of their compounds, so one that has been made can seem unstable, most of all where that element is among its competing phases.", "r²SCAN can give a metal moments that are too large, or that the real one lacks, and can choose the wrong order."], "caution": "Some of these results are doubtful; see the notes after them.", "values": {"sites": {"Y1": {"Vzz_1e21_V_per_m2": -5.91, "asymmetry": 0.99}, "Y2": {"Vzz_1e21_V_per_m2": -7.0, "asymmetry": 0.83}, "Fe": {"Vzz_1e21_V_per_m2": -1.79, "asymmetry": 0.06}, "Ni": {"Vzz_1e21_V_per_m2": 3.02, "asymmetry": 0.06, "isotope": "61Ni", "quadrupole_coupling_size_MHz": 11.8, "highest_NQR_line_MHz": 5.92}, "Al1": {"Vzz_1e21_V_per_m2": 2.17, "asymmetry": 0.12, "Vzz_axis": "along c", "isotope": "27Al", "quadrupole_coupling_size_MHz": 7.69, "highest_NQR_line_MHz": 2.3}, "Al2": {"Vzz_1e21_V_per_m2": 2.15, "asymmetry": 0.35, "Vzz_axis": "along c", "isotope": "27Al", "quadrupole_coupling_size_MHz": 7.61, "highest_NQR_line_MHz": 2.23}}}, "structure": {"cell": {"a": 6.969, "b": 4.021, "c": 10.325}, "sites": [["Y", "2a", 0, 0, 0], ["Y", "2b", 0.5, 0, 0.1243], ["Fe", "2a", 0, 0, 0.277], ["Ni", "2b", 0.5, 0, 0.847], ["Al", "4c", 0.2001, 0, 0.7219], ["Al", "4c", 0.3098, 0, 0.4056]], "relaxed_in": "r²SCAN", "starting_structure": "a calculated one from the Open Quantum Materials Database"}, "ground_state": {"method": "r²SCAN", "program": "our DFT code", "energy_above_hull_meV_per_atom": 62, "magnetic_order": "antiferromagnetic"}, "notes_on_the_results": {"notes": ["By Löwdin's projections, Al1's p orbital along the axis of Vzz holds 0.76 electrons, and the two across it 0.84 each on average; Al2's p orbital along the axis of Vzz holds 0.77 electrons, and the two across it 0.85 each on average. These counts move charge from anions to cations, so they compare only between sites with like neighbours, and to about 0.03 electron. In our tests an imbalance of under 0.2 electron followed the gradient poorly.", "At Y1, Y2, Fe and Ni, a coarser mesh of k-points may change the gradient by up to a quarter, or by 0.04 × 10²¹ V/m² where it is small.", "Where the asymmetry is near 1, Vzz's sign and axis say little."]}, "run_times": {"this_property": ["Our DFT code, r²SCAN single point with electric field gradients, 2 runs (16 atoms, spin-polarised): 40 s (300 k-points) and 83 s (768 k-points) on 16 vCPUs (AMD EPYC).", "Our DFT code, r²SCAN single point (16 atoms, 300 k-points, spin-polarised): 50 s on 16 vCPUs (AMD EPYC).", "Together these used 46 vCPU-minutes."]}}